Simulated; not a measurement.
{"formula": "CrHI4", "space_group": "C2/c", "property": "magnetic ground state among collinear orders", "method": {"name": "r²SCAN+U+rVV10 (U = 1 eV on Cr)", "program": "dft", "known_error": "On oxides and halides with a U in our tests, it told rightly whether a magnet has a net moment or is an antiferromagnet in 158 of 184, missed measured ordered moments by 0.3 μB on average, and gave an order to 10 of 11 that really have none. Its competing phases and elements may have used any of our builds. Put on one zero, their energies agreed within 0.13 meV per atom in nine of ten, but about one magnetic run in fifty ended in another state."}, "notes": ["The moments are spins alone, and a site's is that within a sphere whose radius is about 0.4 of its atom's shortest bond.", "A label such as I1 counts that element's sites, in the structure's order.", "The values with spin–orbit coupling rest on a further run, with no atom moved and the spins started along c. All the others leave it out.", "In our tests on five chlorides and bromides, the gap in r²SCAN with a U was up to 1.5 eV too narrow.", "With spin–orbit coupling a gap in r²SCAN+U+rVV10 is usually too narrow, so it needn't be nearer the real one than the gap without."], "caution": "Some of these results are doubtful; see the notes after them.", "structure": {"cell": {"a": 6.55, "b": 19.287, "c": 6.958, "beta": 92.73}, "sites": [["Cr", "4e", 0, 0.0502, 0.25], ["H", "4e", 0, 0.646, 0.25], ["I", "8f", 0.233, 0.05, 0.585], ["I", "8f", 0.2446, 0.1528, 0.106]], "relaxed_in": "r²SCAN+U+rVV10 (U = 1 eV on Cr)", "starting_structure": "a calculated one from the Alexandria database"}, "values": {"magnetic_order": "ferromagnetic", "kind_of_order_is_decided_in_this_method": false, "net_moment_μB_per_formula_unit": 3.0, "magnetisation_T": 0.16, "site_moments_μB": {"Cr": 3.17, "I1": -0.1}, "with_spin_orbit": {"sizes_of_spin_moments_μB": {"Cr": 3.19}, "net_spin_moment_μB_per_formula_unit": 3.02}, "without_it_on_the_same_k_points": {"sizes_of_spin_moments_μB": {"Cr": 3.17}, "net_spin_moment_μB_per_formula_unit": 3.0}, "list_of_orders": [{"order": "spins opposed in none of the Cr–Cr pairs at 3.98 Å, none at 6.55 Å and all at 9.01 Å", "energy_meV_per_magnetic_atom": -0.1}, {"order": "parallel spins", "energy_meV_per_magnetic_atom": 0}, {"order": "spins opposed in none of the Cr–Cr pairs at 3.98 Å, all at 6.55 Å and half at 9.01 Å", "energy_meV_per_magnetic_atom": 0.0}, {"order": "spins opposed in 1/4 of the Cr–Cr pairs at 3.98 Å, all at 6.55 Å and 1/4 at 9.01 Å", "energy_meV_per_magnetic_atom": 7.0}, {"order": "spins opposed in all of the Cr–Cr pairs at 3.98 Å, all at 6.55 Å and half at 9.01 Å", "energy_meV_per_magnetic_atom": 24}]}, "ground_state": {"method": "r²SCAN+U+rVV10", "program": "dft", "energy_above_hull_meV_per_atom": 69}, "notes_on_the_results": {"notes": ["By their coarse meshes of k-points, the list's energies can be several meV off.", "The magnetic order is undecided, since the lowest states are too close to rank with confidence. One of them has opposed spins and no net moment, and the values are for another.", "No state is clearly lower than this one, of those found from ten collinear starts. The list's distances and energies, per Cr, are from rougher runs with fewer k-points, on the structure relaxed from parallel spins. With the full k-points, and relaxed only where that promised a gain, the best other state lies 0.1 meV per Cr lower. That is so slight that parallel spins are shown by convention. In the rougher runs, an opposed order at 0.0 meV per Cr has a gap in r²SCAN+U+rVV10 that is 0.22 eV wider than parallel spins'. The list leaves out further states, from +13.9 up."]}}